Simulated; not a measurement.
{"material": "amorphous Si₆₀Al₂₁Ca₁₉ oxide", "family": "silicate glasses and oxynitrides", "design": {"base": "Si", "second": "Al", "second_percent": 21, "third": "Ca", "third_percent": 19, "fourth": null, "fourth_percent": 0, "nitrogen": 0}, "nominal_atomic_percent": {"Al": 7.76, "Ca": 7.02, "O": 63.03, "Si": 22.18}, "method": "One cell of this glass, which learned potentials quenched from the melt and DFT then relaxed. One cell's values scatter about the glass's. Springs kept the hot anions from pairing. So fast a quench leaves more disorder than a real glass has, and the composition may really crystallise or unmix. VASP then calculated the cells in r²SCAN+rVV10 at one k-point, without spin. A cell counts as relaxed if no force is over 0.15 eV/Å. A learned potential proposes how the ions follow a strain or a field, and directions in which it slides are pinned. That can leave one cell's modulus a fifth too high. The moduli are Voigt's averages, an upper bound. Neighbours are counted within 1.32 times the cation's usual distance to its three nearest anions, and their means are over the cations. The mean bond length averages each kind of bond's median. The formation energy is from the elements' crystals and molecules, whose runs had their own cutoff and k-meshes, with no correction. The electrons' responses are plain r²SCAN's. The spectrum is of independent electrons on a finer mesh, with the empty bands raised by HSE06's shift. Tauc's line is fitted where α is 30,000 to 200,000 per cm, and no gap is given where it ends well below the cells' lowest transitions. The index is at 633 nm, from ε∞ in a finite field, with that spectrum's dispersion.", "check_against_measurements": {"summary": "Against measurements on dense films and bulk glasses of oxides and oxynitrides, this method's mean error, and its root-mean-square error in a change, were: density 1% low and 5% (45 cases); Young's modulus 18% low and 21% (29 cases); index 1% high and 3% (34 cases); dielectric constant κ 3% low and 37% (76 cases); Tauc gap 13% low and 23% (31 cases, and 1 with no value). Over amorphous materials of all sorts, they were 1% high and 2% for 50 bond lengths, and 1% high and 13% for 53 coordination numbers. No formation energy or thermal conductivity was compared.", "properties": {"density": {"bar": "met", "least_change_taken_as_resolved": "12%"}, "Young's modulus": {"bar": "missed, with an error in a change of 21% (23% among films), against a bar of 11% and 64% for predicting no change", "least_change_taken_as_resolved": "26%"}, "refractive index": {"bar": "missed, with an error in a change of 4.1% among films, against a bar of 3.5% and 19% for predicting no change", "least_change_taken_as_resolved": "7%"}, "dielectric constant κ": {"bar": "missed, with an error in a change of 37% (45% among films), against a bar of 15% and 90% for predicting no change", "least_change_taken_as_resolved": "57%"}, "Tauc gap": {"bar": "missed, with an error in a change of 23%, against a bar of 9% and 39% for predicting no change", "least_change_taken_as_resolved": "26%"}, "mean bond length": {"bar": "missed, with an error in a change of 2.7% among films, against a bar of 2% and 22% for predicting no change", "least_change_taken_as_resolved": "4%"}, "mean coordination number": {"bar": "missed, with an error in a change of 13% (15% among films), against a bar of 10% and 69% for predicting no change", "least_change_taken_as_resolved": "17%"}}}, "atoms_in_the_cell": {"Al": 8, "Ca": 7, "O": 63, "Si": 22}, "density_g_per_cm3": 2.559, "youngs_modulus_gpa": 81.375, "mean_coordination": 4.432, "mean_bond_length_angstrom": 1.872, "formation_energy_ev_per_atom": -3.086, "static_dielectric_constant": 5.785, "refractive_index": 1.557, "tauc_gap_ev": 6.461, "bulk_modulus_gpa": 54.766, "shear_modulus_gpa": 32.489, "electronic_dielectric_constant": 2.394, "hse06_gap_between_levels_at_gamma_ev": 5.591, "failures": [], "structure_from_the_learned_potential": {"cubic_cell_side_angstrom": 11.137, "positions_angstrom": {"Al": [[8.785, 0.273, 10.212], [8.699, 4.548, 2.347], [6.827, 2.788, 4.655], [4.679, 6.606, 2.698], [2.957, 4.661, 6.403], [5.754, 0.27, 9.716], [6.27, 10.97, 5.315], [7.025, 7.941, 6.254]], "Ca": [[0.38, 10.169, 0.723], [3.257, 9.378, 10.926], [8.908, 5.21, 6.716], [10.644, 3.252, 8.863], [8.062, 1.811, 7.364], [3.547, 7.652, 5.487], [3.556, 5.481, 9.489]], "O": [[5.436, 8.283, 7.021], [7.14, 4.912, 1.738], [0.113, 7.688, 7.49], [6.026, 11.134, 0.37], [8.218, 3.932, 8.607], [10.703, 10.284, 3.242], [2.345, 9.429, 1.788], [5.173, 10.347, 4.092], [4.851, 9.883, 9.173], [10.446, 10.838, 9.93], [10.982, 5.052, 7.494], [4.496, 1.386, 9.008], [6.688, 3.714, 6.157], [9.251, 1.94, 10.616], [1.856, 2.057, 9.003], [4.958, 2.65, 1.546], [2.219, 0.455, 0.018], [6.725, 9.278, 2.213], [2.94, 1.134, 6.834], [1.697, 8.887, 4.323], [5.61, 7.024, 1.266], [4.865, 4.912, 0.18], [7.232, 1.232, 5.299], [10.454, 1.054, 1.671], [5.227, 2.664, 4.062], [10.399, 8.863, 5.337], [4.543, 4.919, 2.954], [3.265, 3.063, 10.774], [0.266, 6.172, 0.482], [1.19, 5.129, 2.692], [0.026, 3.174, 3.823], [4.472, 5.407, 5.953], [6.094, 3.135, 10.171], [0.526, 7.665, 2.48], [7.164, 9.256, 5.01], [9.833, 9.955, 7.6], [1.961, 4.241, 5.128], [9.74, 3.633, 1.348], [0.608, 2.644, 11.111], [8.464, 10.209, 0.313], [5.801, 5.017, 8.246], [1.002, 8.578, 10.478], [3.415, 3.598, 7.717], [6.912, 6.211, 6.065], [2.714, 2.995, 2.991], [7.405, 0.469, 9.141], [9.699, 1.188, 4.314], [7.099, 5.66, 10.38], [9.545, 3.19, 6.075], [8.392, 3.442, 3.795], [8.074, 0.253, 2.503], [1.065, 10.901, 5.551], [9.741, 5.894, 2.701], [3.113, 7.206, 3.168], [5.684, 10.884, 6.929], [2.284, 6.199, 7.045], [3.272, 9.673, 6.872], [5.485, 7.626, 3.947], [2.918, 6.972, 11.018], [10.245, 1.321, 7.919], [1.269, 6.093, 9.342], [1.21, 10.655, 8.104], [8.64, 7.737, 6.956]], "Si": [[0.818, 6.265, 7.789], [0.358, 9.774, 4.601], [10.785, 11.031, 8.375], [4.823, 3.286, 0.095], [2.119, 10.883, 6.794], [5.906, 5.058, 6.577], [1.494, 3.875, 3.656], [4.822, 9.699, 7.562], [4.332, 3.334, 2.924], [9.793, 2.781, 4.578], [2.025, 1.926, 10.641], [6.104, 9.089, 3.682], [1.33, 7.046, 10.714], [6.886, 4.385, 9.368], [0.072, 6.147, 2.102], [6.268, 5.708, 0.661], [10.022, 8.55, 6.879], [9.64, 0.391, 2.933], [3.284, 2.031, 8.157], [7.238, 10.53, 1.298], [10.269, 2.335, 0.654], [1.994, 8.287, 2.805]]}}, "structure_relaxed_by_dft": {"cubic_cell_side_angstrom": 11.126, "positions_angstrom": {"Al": [[8.783, 0.288, 10.202], [8.68, 4.546, 2.36], [6.814, 2.776, 4.649], [4.672, 6.594, 2.69], [2.959, 4.655, 6.398], [5.751, 0.263, 9.7], [6.269, 10.953, 5.296], [7.021, 7.919, 6.241]], "Ca": [[0.379, 10.174, 0.737], [3.257, 9.385, 10.933], [8.91, 5.206, 6.714], [10.656, 3.229, 8.811], [8.04, 1.798, 7.352], [3.55, 7.632, 5.481], [3.539, 5.467, 9.489]], "O": [[5.434, 8.267, 7.009], [7.121, 4.898, 1.746], [0.132, 7.691, 7.46], [6.014, 11.118, 0.364], [8.22, 3.923, 8.588], [10.693, 10.276, 3.223], [2.336, 9.437, 1.801], [5.175, 10.324, 4.074], [4.838, 9.87, 9.159], [10.458, 10.862, 9.938], [10.984, 5.051, 7.478], [4.492, 1.382, 9.007], [6.674, 3.688, 6.157], [9.239, 1.957, 10.597], [1.85, 2.05, 8.997], [4.955, 2.64, 1.543], [2.214, 0.449, 0.02], [6.736, 9.256, 2.203], [2.938, 1.141, 6.823], [1.682, 8.867, 4.334], [5.602, 7.021, 1.258], [4.862, 4.909, 0.169], [7.237, 1.222, 5.276], [10.431, 1.069, 1.67], [5.208, 2.661, 4.067], [10.369, 8.893, 5.339], [4.51, 4.909, 2.938], [3.261, 3.059, 10.767], [0.255, 6.164, 0.48], [1.181, 5.132, 2.695], [0.018, 3.174, 3.828], [4.47, 5.391, 5.941], [6.101, 3.127, 10.163], [0.523, 7.662, 2.473], [7.164, 9.245, 5.008], [9.812, 9.922, 7.644], [1.956, 4.244, 5.125], [9.732, 3.645, 1.359], [0.608, 2.649, 11.105], [8.469, 10.216, 0.319], [5.797, 5.007, 8.24], [0.995, 8.584, 10.483], [3.409, 3.598, 7.72], [6.911, 6.191, 6.053], [2.693, 2.981, 2.978], [7.403, 0.457, 9.131], [9.7, 1.181, 4.316], [7.106, 5.648, 10.373], [9.533, 3.182, 6.084], [8.377, 3.432, 3.798], [8.054, 0.259, 2.508], [1.069, 10.913, 5.526], [9.717, 5.898, 2.71], [3.116, 7.212, 3.166], [5.68, 10.878, 6.911], [2.3, 6.193, 7.047], [3.275, 9.663, 6.848], [5.494, 7.598, 3.942], [2.913, 6.97, 11.018], [10.235, 1.304, 7.893], [1.265, 6.107, 9.333], [1.215, 10.631, 8.083], [8.634, 7.716, 6.942]], "Si": [[0.827, 6.269, 7.777], [0.353, 9.78, 4.593], [10.783, 11.012, 8.374], [4.824, 3.28, 0.092], [2.121, 10.875, 6.773], [5.902, 5.042, 6.57], [1.487, 3.87, 3.652], [4.82, 9.689, 7.544], [4.313, 3.321, 2.918], [9.779, 2.776, 4.585], [2.022, 1.926, 10.637], [6.111, 9.062, 3.671], [1.32, 7.047, 10.711], [6.89, 4.376, 9.357], [0.06, 6.143, 2.1], [6.265, 5.701, 0.659], [10.007, 8.543, 6.878], [9.623, 0.395, 2.929], [3.283, 2.028, 8.152], [7.229, 10.521, 1.296], [10.253, 2.352, 0.651], [1.987, 8.285, 2.811]]}}, "run_times": ["melt and quench on the learned potential PET-MAD-S 1.6 (with VASP's single points, to correct its pressure), 6 runs (100 to 103 atoms): 8,034 to 9,471 s each on 4 vCPUs (AMD EPYC).", "r²SCAN+rVV10 relaxation in VASP, 6 runs (100 to 103 atoms): 300 to 933 s each on 16 vCPUs (AMD EPYC, Intel Xeon).", "r²SCAN response to a field in VASP, 4 runs (100 to 103 atoms): 1,012 to 2,782 s each on 16 vCPUs (AMD EPYC, Intel Xeon).", "r²SCAN+rVV10 force constants in VASP, 4 runs (100 to 103 atoms): 417 to 957 s each on 16 vCPUs (AMD EPYC, Intel Xeon).", "r²SCAN+rVV10 elastic constants in VASP, 6 runs (100 to 103 atoms): 834 to 1,342 s each on 16 vCPUs (AMD EPYC).", "HSE06 levels in VASP, 4 runs (100 to 103 atoms): 124 to 189 s each on 16 vCPUs (AMD EPYC, Intel Xeon).", "r²SCAN optical spectrum in VASP, 4 runs (100 to 103 atoms): 359 to 600 s each on 16 vCPUs (AMD EPYC, Intel Xeon).", "r²SCAN response to a field in VASP (again, by damped steps, as the Born charges had missed their sum rule), 2 runs (100 atoms): 1,764 to 2,499 s each on 16 vCPUs (AMD EPYC)."]}